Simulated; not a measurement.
{"series": "Atoms on a site of S, beside a vacancy on a site of S in the same plane of atoms, in monolayer WS₂", "what_changes": "what is put in", "about": "These values are gathered from the members' own records, and the series may have further members that aren't given here. A pair of members is compared in the methods that have both. The methods disagree on it if two put it in opposite orders, each by more than any stated margin, and it's otherwise too close to tell if one is within that margin. Signs are counted likewise. A percentage is null where the mean size is within the margin. Agreement between methods doesn't show that they're right.", "quantities": [{"quantity": "the neutral defect's formation energy, with every element from its own phase, in eV", "methods_and_checks": ["Plane-wave DFT, of single defects or pairs in free-standing monolayers, in cells of 72 to 252 sites at Γ, with no spin–orbit coupling. Each charge's lowest shape and spin was searched for, and charged cells are corrected to a lone defect. HSE06, r²SCAN+rVV10 and rev-vdW-DF2 are relaxed on their own lattices. The screened hybrid, whose exact exchange follows the sheet's screening, is a single point on HSE06's structure. X_Y is X on a site of Y, v a vacancy, ad an adatom and i an interstitial. The levels missed their lab check, by about 15% of the gap against 12 that were measured on substrates, and ordered those no better than chance. HSE06's type of doping was right in 24 of 26 cases. No formation energy was checked against a measurement."], "members": [{"member": "v_S–v_S", "HSE06": 6.11, "r²SCAN+rVV10": 6.18, "rev-vdW-DF2": 5.89}, {"member": "H_S–v_S", "HSE06": 5.91, "r²SCAN+rVV10": 5.93, "rev-vdW-DF2": 5.72}, {"member": "C_S–v_S", "HSE06": 7.07, "r²SCAN+rVV10": 6.95, "rev-vdW-DF2": 6.64}, {"member": "N_S–v_S", "HSE06": 5.07, "r²SCAN+rVV10": 4.72, "rev-vdW-DF2": 4.51}, {"member": "F_S–v_S", "HSE06": 2.98, "r²SCAN+rVV10": 2.63, "rev-vdW-DF2": 2.68}, {"member": "Si_S–v_S", "note": "At the charge 0, r²SCAN+rVV10 has another shape or spin than HSE06, and rev-vdW-DF2 starts from that.", "HSE06": 7.13, "r²SCAN+rVV10": 7.16, "rev-vdW-DF2": 6.83}, {"member": "P_S–v_S", "HSE06": 5.12, "r²SCAN+rVV10": 5.12, "rev-vdW-DF2": 4.9}, {"member": "Cl_S–v_S", "HSE06": 4.33, "r²SCAN+rVV10": 4.05, "rev-vdW-DF2": 3.98}, {"member": "As_S–v_S", "HSE06": 5.34, "r²SCAN+rVV10": 5.36, "rev-vdW-DF2": 5.14}, {"member": "Se_S–v_S", "HSE06": 3.44, "r²SCAN+rVV10": 3.54, "rev-vdW-DF2": 3.43}, {"member": "Br_S–v_S", "HSE06": 4.78, "r²SCAN+rVV10": 4.8, "rev-vdW-DF2": 4.7}, {"member": "Te_S–v_S", "HSE06": 4.27, "r²SCAN+rVV10": 4.41, "rev-vdW-DF2": 4.23}, {"member": "W_S–v_S", "HSE06": 9.13, "r²SCAN+rVV10": 9.18, "rev-vdW-DF2": 8.71}], "agreement": {"margin": 0.1, "all methods": {"on_each_member's_sign": {"agree": 13, "disagree": 0}, "on_each_pair's_order": {"agree": 74, "disagree": 1, "too_close_to_tell": 3}}, "r²SCAN+rVV10 against HSE06": {"on_each_member's_sign": {"agree": 13, "disagree": 0}, "on_each_pair's_order": {"agree": 74, "disagree": 0, "too_close_to_tell": 4}, "mean_difference": -0.05, "mean_absolute_difference_as_percent_of_the_mean_size": 2.2, "mean_absolute_difference_in_changes_between_members_as_percent_of_their_mean_size": 9.6}, "rev-vdW-DF2 against HSE06": {"on_each_member's_sign": {"agree": 13, "disagree": 0}, "on_each_pair's_order": {"agree": 74, "disagree": 1, "too_close_to_tell": 3}, "mean_difference": -0.255, "mean_absolute_difference_as_percent_of_the_mean_size": 4.7, "mean_absolute_difference_in_changes_between_members_as_percent_of_their_mean_size": 9.9}}}, {"quantity": "the (+1/0) level, in eV above the middle of each method's own gap", "methods_and_checks": ["Plane-wave DFT, of single defects or pairs in free-standing monolayers, in cells of 72 to 252 sites at Γ, with no spin–orbit coupling. Each charge's lowest shape and spin was searched for, and charged cells are corrected to a lone defect. HSE06, r²SCAN+rVV10 and rev-vdW-DF2 are relaxed on their own lattices. The screened hybrid, whose exact exchange follows the sheet's screening, is a single point on HSE06's structure. X_Y is X on a site of Y, v a vacancy, ad an adatom and i an interstitial. The levels missed their lab check, by about 15% of the gap against 12 that were measured on substrates, and ordered those no better than chance. HSE06's type of doping was right in 24 of 26 cases. No formation energy was checked against a measurement."], "members": [{"member": "v_S–v_S", "note": "No such level was found in or near the gap."}, {"member": "H_S–v_S", "note": "HSE06's gap is 2.36 eV.", "HSE06": -0.5, "screened hybrid": -0.49, "r²SCAN+rVV10": -0.5, "rev-vdW-DF2": -0.52}, {"member": "C_S–v_S", "note": "HSE06's gap is 2.36 eV.", "HSE06": -1.39, "screened hybrid": -1.35, "r²SCAN+rVV10": -1.26}, {"member": "N_S–v_S", "note": "HSE06's gap is 2.36 eV.", "HSE06": -1.27, "screened hybrid": -1.23, "r²SCAN+rVV10": -1.12, "rev-vdW-DF2": -1.12}, {"member": "F_S–v_S", "note": "HSE06's gap is 2.36 eV.", "HSE06": -0.23, "screened hybrid": -0.22, "r²SCAN+rVV10": -0.22, "rev-vdW-DF2": -0.23}, {"member": "Si_S–v_S", "note": "HSE06's gap is 2.36 eV. At the charge 0, r²SCAN+rVV10 has another shape or spin than HSE06, and rev-vdW-DF2 starts from that. At the charge +1 the same atoms were 0.2 eV lower as another defect, in r²SCAN+rVV10's rough search, which isn't counted.", "HSE06": -1.33, "screened hybrid": -1.25, "r²SCAN+rVV10": -1.19, "rev-vdW-DF2": -1.12}, {"member": "P_S–v_S", "note": "HSE06's gap is 2.36 eV.", "HSE06": -1.43, "screened hybrid": -1.39, "r²SCAN+rVV10": -1.25, "rev-vdW-DF2": -1.22}, {"member": "Cl_S–v_S", "note": "HSE06's gap is 2.36 eV.", "HSE06": -0.21, "screened hybrid": -0.21, "r²SCAN+rVV10": -0.21, "rev-vdW-DF2": -0.2}, {"member": "As_S–v_S", "note": "HSE06's gap is 2.36 eV. The defect overlaps its images, so this value depends on the cell's size. In r²SCAN+rVV10 it moves by -0.13 eV from Γ to the zone's boundary.", "HSE06": -1.42, "screened hybrid": -1.38, "r²SCAN+rVV10": -1.26, "rev-vdW-DF2": -1.21}, {"member": "Se_S–v_S", "note": "No such level was found in or near the gap."}, {"member": "Br_S–v_S", "note": "HSE06's gap is 2.36 eV.", "HSE06": -0.22, "screened hybrid": -0.22, "r²SCAN+rVV10": -0.22, "rev-vdW-DF2": -0.22}, {"member": "Te_S–v_S", "note": "No such level was found in or near the gap."}, {"member": "W_S–v_S", "note": "HSE06's gap is 2.36 eV.", "HSE06": -0.67, "screened hybrid": -0.64, "r²SCAN+rVV10": -0.65, "rev-vdW-DF2": -0.71}], "agreement": {"margin": 0.1, "all methods": {"on_each_member's_sign": {"agree": 10, "disagree": 0}, "on_each_pair's_order": {"agree": 33, "disagree": 0, "too_close_to_tell": 12}}, "screened hybrid against HSE06": {"on_each_member's_sign": {"agree": 10, "disagree": 0}, "on_each_pair's_order": {"agree": 35, "disagree": 0, "too_close_to_tell": 10}, "mean_difference": 0.029, "mean_absolute_difference_as_percent_of_the_mean_size": 3.3, "mean_absolute_difference_in_changes_between_members_as_percent_of_their_mean_size": 4.4}, "r²SCAN+rVV10 against HSE06": {"on_each_member's_sign": {"agree": 10, "disagree": 0}, "on_each_pair's_order": {"agree": 35, "disagree": 0, "too_close_to_tell": 10}, "mean_difference": 0.079, "mean_absolute_difference_as_percent_of_the_mean_size": 9.1, "mean_absolute_difference_in_changes_between_members_as_percent_of_their_mean_size": 14.1}, "rev-vdW-DF2 against HSE06": {"on_each_member's_sign": {"agree": 9, "disagree": 0}, "on_each_pair's_order": {"agree": 27, "disagree": 0, "too_close_to_tell": 9}, "mean_difference": 0.0811, "mean_absolute_difference_as_percent_of_the_mean_size": 11.7, "mean_absolute_difference_in_changes_between_members_as_percent_of_their_mean_size": 19.7}}}, {"quantity": "the (0/-1) level, in eV above the middle of each method's own gap", "methods_and_checks": ["Plane-wave DFT, of single defects or pairs in free-standing monolayers, in cells of 72 to 252 sites at Γ, with no spin–orbit coupling. Each charge's lowest shape and spin was searched for, and charged cells are corrected to a lone defect. HSE06, r²SCAN+rVV10 and rev-vdW-DF2 are relaxed on their own lattices. The screened hybrid, whose exact exchange follows the sheet's screening, is a single point on HSE06's structure. X_Y is X on a site of Y, v a vacancy, ad an adatom and i an interstitial. The levels missed their lab check, by about 15% of the gap against 12 that were measured on substrates, and ordered those no better than chance. HSE06's type of doping was right in 24 of 26 cases. No formation energy was checked against a measurement."], "members": [{"member": "v_S–v_S", "note": "HSE06's gap is 2.36 eV.", "HSE06": 0.69, "screened hybrid": 0.69, "r²SCAN+rVV10": 0.67, "rev-vdW-DF2": 0.64}, {"member": "H_S–v_S", "note": "HSE06's gap is 2.36 eV.", "HSE06": 0.53, "screened hybrid": 0.55, "r²SCAN+rVV10": 0.52, "rev-vdW-DF2": 0.44}, {"member": "C_S–v_S", "note": "HSE06's gap is 2.36 eV.", "HSE06": 0.11, "screened hybrid": 0.09, "r²SCAN+rVV10": 0.13, "rev-vdW-DF2": 0.18}, {"member": "N_S–v_S", "note": "HSE06's gap is 2.36 eV.", "HSE06": -0.26, "screened hybrid": -0.23, "r²SCAN+rVV10": -0.18, "rev-vdW-DF2": -0.2}, {"member": "F_S–v_S", "note": "HSE06's gap is 2.36 eV.", "HSE06": 0.78, "screened hybrid": 0.81, "r²SCAN+rVV10": 0.77, "rev-vdW-DF2": 0.64}, {"member": "Si_S–v_S", "note": "HSE06's gap is 2.36 eV. At the charge 0, r²SCAN+rVV10 has another shape or spin than HSE06, and rev-vdW-DF2 starts from that.", "HSE06": -0.25, "screened hybrid": -0.28, "r²SCAN+rVV10": -0.23, "rev-vdW-DF2": -0.22}, {"member": "P_S–v_S", "note": "HSE06's gap is 2.36 eV.", "HSE06": -0.44, "screened hybrid": -0.4, "r²SCAN+rVV10": -0.36, "rev-vdW-DF2": -0.37}, {"member": "Cl_S–v_S", "note": "HSE06's gap is 2.36 eV.", "HSE06": 0.88, "screened hybrid": 0.88, "r²SCAN+rVV10": 0.85, "rev-vdW-DF2": 0.75}, {"member": "As_S–v_S", "note": "HSE06's gap is 2.36 eV.", "HSE06": -0.47, "screened hybrid": -0.43, "r²SCAN+rVV10": -0.38, "rev-vdW-DF2": -0.37}, {"member": "Se_S–v_S", "note": "HSE06's gap is 2.36 eV.", "HSE06": 0.81, "screened hybrid": 0.81, "r²SCAN+rVV10": 0.8, "rev-vdW-DF2": 0.81}, {"member": "Br_S–v_S", "note": "HSE06's gap is 2.36 eV.", "HSE06": 0.86, "screened hybrid": 0.85, "r²SCAN+rVV10": 0.82, "rev-vdW-DF2": 0.73}, {"member": "Te_S–v_S", "note": "HSE06's gap is 2.36 eV.", "HSE06": 0.79, "screened hybrid": 0.79, "r²SCAN+rVV10": 0.79, "rev-vdW-DF2": 0.79}, {"member": "W_S–v_S", "note": "HSE06's gap is 2.36 eV.", "HSE06": 0.66, "screened hybrid": 0.65, "r²SCAN+rVV10": 0.64, "rev-vdW-DF2": 0.64}], "agreement": {"margin": 0.1, "all methods": {"on_each_member's_sign": {"agree": 12, "disagree": 0, "too_close_to_tell": 1}, "on_each_pair's_order": {"agree": 59, "disagree": 0, "too_close_to_tell": 19}}, "screened hybrid against HSE06": {"on_each_member's_sign": {"agree": 12, "disagree": 0, "too_close_to_tell": 1}, "on_each_pair's_order": {"agree": 62, "disagree": 0, "too_close_to_tell": 16}, "mean_difference": 0.00692, "mean_absolute_difference_as_percent_of_the_mean_size": 3.1, "mean_absolute_difference_in_changes_between_members_as_percent_of_their_mean_size": 4.4}, "r²SCAN+rVV10 against HSE06": {"on_each_member's_sign": {"agree": 13, "disagree": 0}, "on_each_pair's_order": {"agree": 63, "disagree": 0, "too_close_to_tell": 15}, "mean_difference": 0.0115, "mean_absolute_difference_as_percent_of_the_mean_size": 5.7, "mean_absolute_difference_in_changes_between_members_as_percent_of_their_mean_size": 8.2}, "rev-vdW-DF2 against HSE06": {"on_each_member's_sign": {"agree": 13, "disagree": 0}, "on_each_pair's_order": {"agree": 60, "disagree": 0, "too_close_to_tell": 18}, "mean_difference": -0.0177, "mean_absolute_difference_as_percent_of_the_mean_size": 11.8, "mean_absolute_difference_in_changes_between_members_as_percent_of_their_mean_size": 16.5}}}]}